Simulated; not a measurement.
{"formula": "CuGa5Te8", "space_group": "P-42m", "property": "effective masses", "method": {"name": "r²SCAN+rVV10 without spin–orbit coupling or phonons, as the bare bands' conductivity masses, averaged over each edge's carriers at 300 K", "program": "The DFT code and BoltzTraP2 26.3.1", "known_error": "In our tests against HSE06 with spin–orbit coupling, r²SCAN's mean masses were 8% off for the electrons of 12 semiconductors and 13% off for the holes of nine, which were mostly too light."}, "notes": ["A carrier's mass is the harmonic mean over directions.", "The distance to the next band is the least at one k-point, among the states within 0.1 eV of the edge.", "Spin–orbit coupling on its heavy atoms can change the masses markedly.", "Spin–orbit coupling splits a degenerate valence top, and can make the holes' density-of-states mass lighter.", "The remaining notes are on the crystal's structure and ground state.", "r²SCAN+rVV10 puts Cu's and Ag's filled d levels too high, so such a compound's gap is typically 0.6 to 1.1 eV too narrow, and can close.", "With spin–orbit coupling a gap in r²SCAN+rVV10 is usually too narrow, so it needn't be nearer the real one than the gap without."], "caution": "The crystal's structure or ground state is in some doubt; see the notes after the results.", "structure": {"cell": {"a": 5.9, "c": 11.951}, "sites": [["Cu", "1a", 0, 0, 0], ["Ga", "1b", 0.5, 0.5, 0.5], ["Ga", "4m", 0, 0.5, 0.2437], ["Te", "4n", 0.2311, 0.2311, 0.3838], ["Te", "4n", 0.261, 0.261, 0.8867]], "relaxed_in": "r²SCAN+rVV10", "starting_structure": "a calculated one from the Materials Project"}, "values": {"electron_mass_mₑ": 0.33, "electron_masses_by_direction_mₑ": {"in the ab plane": 0.39, "along c": 0.26}, "electron_density_of_states_mass_mₑ": 0.37, "effective_density_of_conduction_states_at_300_K_per_cm3": 5.7e+18, "conduction_bottom_at": "Γ", "distance_to_the_next_conduction_band_eV": 0.0, "hole_mass_mₑ": 0.62, "hole_masses_by_direction_mₑ": {"in the ab plane": 0.49, "along c": 1.4}, "hole_density_of_states_mass_mₑ": 2.7, "effective_density_of_valence_states_at_300_K_per_cm3": 1.1e+20, "valence_top_at": "Γ", "distance_to_the_next_valence_band_eV": 0.0}, "ground_state": {"method": "r²SCAN+rVV10", "program": "dft", "energy_above_hull_meV_per_atom": 7, "magnetic_order": "none"}, "notes_on_the_results": {"notes": ["Two bands meet at the valence top, to within 5 meV.", "The remaining notes are on the crystal's structure and ground state.", "The crystal lies 7 meV per atom above another structure of this formula, one built by analogy with a form of CuIn₅Te₈, in space group C2."]}, "run_times": {"this_property": ["r²SCAN+rVV10 single point with band energies, 6 runs (14 atoms, 64 k-points): from 13 s (bands at 24 k-points) to 89 s (bands at 244 k-points) on 16 vCPUs (AMD EPYC), summing to 5.2 min.", "BoltzTraP2, band interpolation and Boltzmann transport (14 atoms, 6 bands, 598 irreducible k-points): 9 s on 4 vCPUs (AMD EPYC).", "Together these used 84 vCPU-minutes."]}}